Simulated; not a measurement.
{"step": "PtF6* + SiI3* → PtF5* + SiFI3*", "face": "PtSi(011)", "about": "Part of a network of reactions for the thermal atomic layer deposition of PtSi on itself. The slab was cut from the crystal at rev-vdW-DF2's lattice (a = 5.657, b = 3.626, c = 5.967 Å), and is 8.2 Å thick, with its lowest 50% of atoms held and Si outermost. In rev-vdW-DF2 it had the lowest surface energy of 37 endings of 9 low-index faces that aren't polar, each in its smallest cell, at chemical potentials midway between those of the film's equilibria with its two neighbouring solids. In rev-vdW-DF2's tests of this slab with Cl, CO and an adatom, a finer k-mesh than the energies' moved an energy of adsorption by up to 0.02 eV (1.4%), and more held layers by 0.11 eV (9.7%), where the percentages are of those energies' mean size.", "method": "Plane-wave PAW DFT in our DFT code. rev-vdW-DF2 made the structures and vibrations, from starts that learned potentials proposed, and r²SCAN+rVV10, optB88-vdW and RPBE are single points on those structures. optB88-vdW is close kin to rev-vdW-DF2, so their agreement shows little, and RPBE has no dispersion, so it binds large fragments too weakly. A star marks what is adsorbed. Each fragment is alone in its cell on a clean face, where a film that grows is crowded and rough. Energies are electronic, with no zero-point energy unless they say so. The slab is Pt48Si48, with its lowest 48 atoms held, in a cell of 1.58 nm² by 25 Å, with a dipole correction. Its k-mesh is 2×2 shifted for structures and 2×2 shifted for energies, which are extrapolated from a Gaussian smearing of 0.2 eV. Each energy had a search for lower electronic states. rev-vdW-DF2's also tested for a magnet, and the other methods have spin only where it found one. Wavenumbers are with the slab held still, so by the reduced mass the stretch of a bond to one of its atoms is too low, by up to about half where that atom is much the lighter. Reactants and products are each at their lowest found, and apart, from runs that aren't among those timed here. For a metal complex that any cycle doses, a whole silane, H2, O2, O3 and N2O, that is only among the forms in which it lands from the gas. Atoms count as bonded within 1.22 times the sum of their covalent radii plus 0.1 Å, and hollows of different stacking aren't told apart.", "search": "The learned potential PET-MAD began 36 scans and 80 guesses with the bonds half made, and refined the lowest, which it also tried at 24 other places. Another learned potential climbed from 32 copies of the lowest tops. DFT tried 2 of the lowest paths, and a lower one may exist. Moves between sites and conformers are taken to be faster than the step. One calculator jumped between all these structures, which is the likely cause of any warning on its trajectory's energy.", "known_errors": ["Against 15 barriers of small molecules on Ru, Rh, Ir and NiAl, derived from measurements (three are those of functionals that match molecular beams, one of them RPBE), the mean absolute error was 0.41 eV (46% of the mean size) in rev-vdW-DF2, 0.50 (55%) in r²SCAN+rVV10, 0.35 (39%) in optB88-vdW and 0.16 (18%) in RPBE. On average rev-vdW-DF2 put the 7 from the gas 0.56 eV (77%) too low, the 5 splittings on the surface 0.29 eV (31%) too low and the 3 recombinations 0.28 eV (22%) too high. In rev-vdW-DF2, 29 differences between them of over 0.2 eV (0.87 on average) were 58% off, and 86% had the right sign. So rev-vdW-DF2 missed our pass mark (0.2 eV and 25%, with differences under 50% off and 85% right in sign). RPBE met it. Trends between faces are barely tested. No measured case had a halogen, a precursor or a large ligand, or was on Mo or a silicide.", "In all 26 whole reactions that were checked against tabulated enthalpies (of metal halides, carbonyls and RuO₄), all four methods put the way from the gaseous precursor to the film too far uphill, by a mean 1.6 to 1.9 eV a molecule (47% to 57% of the mean size). Their spread doesn't show this error, and how it's shared among the steps is unknown.", "A random 162 steps were searched again on PET-MAD alone, about three times as hard and from another seed. In rev-vdW-DF2 its top was over 0.1 eV lower (about 14% of a typical barrier) in 24, and that much higher in 11. Only 10 of the lower ones were converged saddles that lead to the products, and those were at most 0.5 eV lower.", "As a test of the program alone, VASP made r²SCAN+rVV10 single points on the same structures for 1099 steps of smaller fragments without spin. Its barriers differed from our DFT code's by a mean 0.004 eV (0.6% of their mean size), and by at most 0.03."], "outcome": "On the lowest proposed path DFT found no saddle, and its start relaxed straight to the products. The top is no stationary point: DFT relaxed it with its reacting coordinates held where PET-MAD's path was highest, and with springs on any other bond within the adsorbate that was about to part.", "reaction_energy_eV": {"rev-vdW-DF2": -1.01, "r²SCAN+rVV10": -0.89, "optB88-vdW": -1.03, "RPBE": -0.83, "range": "0.20 eV, 21% of their mean size (0.14 eV without RPBE)", "signs": "agree"}, "in_rev-vdW-DF2": {"apart": {"PtF6*": "F to 1 Si (×2)", "SiI3*": "Si to 1 Si", "PtF5*": "Pt to 1 Pt; F to 1 Si (×2)", "SiFI3*": "no bond to the slab"}, "along_the_path": {"top": {"eV_against_the_top_on_the_structures_mesh": 0.0, "parting_Pt1–F6_Å": 2.02, "forming_F6–Si9_Å": 2.71, "bonded": "F to 1 Si (×2); Si to 1 Si; I to 1 Si"}, "after": {"eV_against_the_top_on_the_structures_mesh": -11.03, "parting_Pt1–F6_Å": 3.29, "forming_F6–Si9_Å": 1.61, "bonded": "Pt to 2 Pt and 1 Si; F to 1 Si (×5); Si to 1 Si; I to 1 Si"}}, "at_the_top": {"bonds_to_the_slab_Å": {"F3–Si(s)": [1.67], "F7–Si(s)": [1.68], "Si9–Si(s)": [2.41], "I11–Si(s)": [2.63]}, "own_bonds_Å": {"Pt1–F2": 1.92, "Pt1–F3": 2.22, "Pt1–F4": 1.91, "Pt1–F5": 1.92, "Pt1–F6": 2.02, "Pt1–F7": 2.24, "I8–Si9": 2.48, "Si9–I10": 2.43, "Si9–I11": 2.82}, "bader_charge_e": -1.9, "bader_charges_e": {"Pt1": 1.74, "F2": -0.54, "F3": -0.81, "F4": -0.5, "F5": -0.49, "F6": -0.65, "F7": -0.81, "I8": -0.27, "Si9": 1.01, "I10": -0.34, "I11": -0.26}, "work_function_eV": {"clean": 5.07, "with_it": 5.79}, "largest_move_of_a_slab_atom_Å": 0.15, "wavenumbers_cm-1": "73i 23 27 33 34 43 46 59 62 65 77 82 91 110 120 135 148 162 168 189 193 219 225 228 240 358 399 459 482 508 559 564 593", "structure_Å": "Pt1 0.00 0.00 2.70; F2 -1.05 1.33 3.60; F3 0.78 1.69 1.49; F4 -0.65 -1.40 3.83; F5 1.59 0.41 3.68; F6 1.06 -1.35 1.64; F7 -1.87 -0.50 1.56; I8 -0.52 -4.26 2.38; Si9 1.92 -3.87 2.14; I10 3.07 -2.94 4.07; I11 2.54 -6.62 2.39; Si(s) 0.57 1.94 -0.16; Si(s) -1.92 -0.64 -0.11; Si(s) 2.84 -3.62 -0.07; Si(s) 1.74 -6.94 -0.10"}}, "notes": ["PtF6* is taken as it lands from the gas, with no full bond from its Pt to the slab. A form with one may be much lower, and may be the one in which it lands on another face.", "SiFI3* is taken as it lands from the gas, with no full bond from its Si to the slab. A form with one may be much lower, and may be the one in which it lands on another face.", "Past the top further bonds part, to give Pt(SiFI)I* + 5 F* + I*, so the path doesn't end at the equation's products, and any backward rate follows only from detailed balance.", "In rev-vdW-DF2, r²SCAN+rVV10, optB88-vdW the top lies below the reactants or the products, so the barrier is only the rise to the higher of those."], "doubts": ["Some of these results are doubtful; see the notes after them."], "notes_on_the_results": {"doubts": ["SiI3* has a pose 0.46 eV lower in rev-vdW-DF2 that counts as broken, though its Si–I distance is only 3.31 Å, so its energy depends on where a bond is taken to end.", "SiFI3* has a pose 1.12 eV lower in rev-vdW-DF2 that counts as broken, though its Si–I distance is only 3.21 Å, so its energy depends on where a bond is taken to end."]}, "run_times": ["a search for a fragment's poses with the learned potential PET-MAD (103 atoms): 960 s on 16 vCPUs (AMD EPYC).", "a search for a step's saddles with the learned potential PET-MAD (107 atoms): 3,933 s on 16 vCPUs (Intel Xeon).", "rev-vdW-DF2 search for a saddle and its ends in our DFT code, with the learned potential PET-MAD choosing the steps (107 atoms): 4,102 s on 16 vCPUs (AMD EPYC).", "rev-vdW-DF2 relaxation of a slab in our DFT code (96 atoms): 43 s on 16 vCPUs (AMD EPYC).", "rev-vdW-DF2 single point on a slab in our DFT code, with a search for lower electronic states, 3 runs (96 to 107 atoms): 25 to 869 s each on 16 vCPUs (AMD EPYC, Intel Xeon).", "r²SCAN+rVV10 single point on a slab in our DFT code, with a search for lower electronic states, 2 runs (96 to 107 atoms): 137 to 410 s each on 16 vCPUs (AMD EPYC, Intel Xeon).", "optB88-vdW single point on a slab in our DFT code, with a search for lower electronic states, 2 runs (96 to 107 atoms): 42 to 46 s each on 16 vCPUs (AMD EPYC).", "RPBE single point on a slab in our DFT code, with a search for lower electronic states, 2 runs (96 to 107 atoms): 25 to 65 s each on 16 vCPUs (AMD EPYC, Intel Xeon).", "searches for saddles and their ends with a learned potential, and not DFT (107 atoms): 32 s on one shared H100.", "rev-vdW-DF2 force constants of an adsorbate by finite differences in our DFT code, 2 runs (107 atoms): 575 to 1,827 s each on 16 vCPUs (AMD EPYC, Intel Xeon)."]}